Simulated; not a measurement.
{"formula": "NaPaS3", "space_group": "R-3", "property": "spin–orbit splittings at the band edges", "method": {"name": "r²SCAN with spin–orbit coupling", "program": "dft", "known_error": "In our tests on 11 semiconductors with no atom heavier than tellurium, r²SCAN's split-off energies were typically 5% under the measured ones (in Carrier and Wei, arXiv:cond-mat/0403409), while its gaps are usually too narrow, and its spin splittings have had only one test against measurement (Sakano et al., arXiv:1205.3005)."}, "notes": ["The bands, and so the gap, were made self-consistent with spin–orbit coupling, with no atom moved.", "The crystal has an inversion, which with time reversal keeps every level twofold, so no band's spins are split.", "Coordinates of k are in the reciprocal axes of the conventional cell.", "The remaining notes are on the crystal's structure and ground state.", "Few compounds of Pa have been made, so a missing competing phase is likelier than usual.", "The gap in r²SCAN+rVV10 is typically 20 to 30% too narrow, by our tests.", "With spin–orbit coupling a gap in r²SCAN+rVV10 is usually too narrow, so it needn't be nearer the real one than the gap without."], "values": {"r²SCAN_gap_without_the_coupling_eV": 2.27, "r²SCAN_gap_with_the_coupling_eV": 2.09, "valence_top_at": "near k = (0.15, 0, 1.24)", "conduction_bottom_at": "near k = (0.17, −0.06, 0.39)", "valence_spin_splitting_meV": 0, "valence_spin_splitting_coefficient_α_eV_Å": 0, "conduction_spin_splitting_meV": 0, "conduction_spin_splitting_coefficient_α_eV_Å": 0}, "structure": {"cell": {"a": 6.966, "c": 18.548}, "sites": [["Na", "6c", 0, 0, 0.1364], ["Pa", "6c", 0, 0, 0.3395], ["S", "18f", 0.0126, 0.3829, 0.9205]], "relaxed_in": "r²SCAN+rVV10", "starting_structure": "a guess, made by putting other elements into another crystal's structure, and relaxing or resizing it with learned potentials"}, "ground_state": {"method": "r²SCAN+rVV10", "program": "dft", "energy_above_hull_meV_per_atom": 18, "magnetic_order": "none"}, "notes_on_the_results": {"notes": ["Without the coupling, neither edge is a threefold level that lies clear of the other bands, so no split-off energy is given."]}, "run_times": {"this_property": ["r²SCAN single point, 2 runs (10 atoms): 8 s (50 k-points) and 9 s (162 k-points) on 4 vCPUs (Intel Xeon).", "r²SCAN single point with band energies, 2 runs (10 atoms, 50 k-points): 10 s (bands at 32 k-points) and 14 s (bands at 41 k-points) on 4 vCPUs.", "r²SCAN+SOC single point with band energies (10 atoms, 50 k-points, with a search for the band edges over many further k-points): 11 s on 16 vCPUs (AMD EPYC).", "Together these used 5.7 vCPU-minutes."]}}